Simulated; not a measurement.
{"formula": "MgGaF6", "space_group": "Fm-3m", "property": "electric field gradients and quadrupole couplings", "method": {"name": "r²SCAN", "program": "dft", "known_error": "In our tests on 74 crystals, none a known magnet or with a U, 83 quadrupole couplings lay typically 10% from the measured ones, but small ones can be far off, and in four salts with nearly degenerate d orbitals Fe's Mössbauer splittings were mostly 1.6 to 3 times too large."}, "notes": ["The gradients are for atoms at rest. Vzz is the tensor's principal value of largest size.", "The gradients are those of the magnetic state, whose order, uneven filling of the orbitals or slight distortion can give a site a gradient or an asymmetry that the structure's symmetry forbids. Where it makes a site's atoms differ, the largest is given.", "The remaining notes are on the crystal's structure and ground state.", "r²SCAN can give a metal moments that are too large, or that the real one lacks, and can choose the wrong order."], "caution": "The crystal's structure or ground state is in some doubt; see the notes after the results.", "structure": {"cell": {"a": 7.678}, "sites": [["Mg", "4a", 0, 0, 0], ["Ga", "4b", 0.5, 0.5, 0.5], ["F", "24e", 0.2556, 0, 0]], "relaxed_in": "r²SCAN", "starting_structure": "a calculated one from the Alexandria database"}, "values": {"sites": {"Mg": {"Vzz_1e21_V_per_m2": 0.0}, "Ga": {"Vzz_1e21_V_per_m2": 0.0}, "F": {"Vzz_1e21_V_per_m2": 6.89, "asymmetry": 0.0, "Vzz_axis": "along ⟨100⟩ (along its bonds to Ga and Mg)"}}}, "ground_state": {"method": "r²SCAN", "program": "dft", "energy_above_hull_meV_per_atom": 138, "magnetic_order": "ferromagnetic"}, "notes_on_the_results": {"notes": ["Among the atoms of F, Vzz lies along 3 different directions.", "By Löwdin's projections, F's p orbital along the axis of Vzz holds 1.84 electrons, and the two across it 1.89 each on average. These counts move charge from anions to cations, so they compare only between sites with like neighbours, and to about 0.03 electron. In our tests an imbalance of under 0.2 electron followed the gradient poorly.", "The remaining notes are on the crystal's structure and ground state.", "The crystal's carriers and moments are those of holes in its anions' p bands. A functional without exact exchange spreads such holes too far, and so can a hybrid on the same symmetric structure. A real crystal would probably trap them, on single anions or in bonds between two, and not be a magnetic metal."]}, "run_times": {"this_property": ["r²SCAN single point with electric field gradients (8 atoms, 15×15×15 k-mesh, spin-polarised): 17 s on 16 vCPUs (AMD EPYC).", "r²SCAN single point with electric field gradients (8 atoms, 12×12×12 k-mesh, spin-polarised): 33 s on 4 vCPUs (AMD EPYC).", "r²SCAN single point (8 atoms, 9×9×9 k-mesh, spin-polarised): 20 s on 4 vCPUs (AMD EPYC).", "Together these used 8.1 vCPU-minutes."]}}